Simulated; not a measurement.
{"formula": "TaCoNiZn", "space_group": "F-43m", "property": "plasma frequency and Fermi velocity", "method": {"name": "r²SCAN", "program": "The DFT code and BoltzTraP2 26.3.1", "known_error": "In our tests on 28 metals, its plasma frequencies missed the measured ones by 13% in the median and were mostly too high, most of all in the magnets Fe and FeSn, at 1.7 and 2.6 times the measured."}, "notes": ["BoltzTraP2 interpolated the bands from 145 irreducible k-points. The sums over the Fermi surface are at 300 K, without spin–orbit coupling. The plasma frequency is Drude's, unscreened. All electrons are taken to have one mean free path λ, which isn't calculated. Correlations that make electrons heavier are left out.", "These are the figures of the magnetic order that is given, and can change much with that order.", "The remaining notes are on the crystal's structure and ground state.", "r²SCAN puts the magnetic metals Cr, Fe and Co too low in energy beside many of their compounds, so one that has been made can seem unstable, most of all where that element is among its competing phases.", "r²SCAN can give a metal moments that are too large, or that the real one lacks, and can choose the wrong order."], "caution": "The crystal's structure or ground state is in some doubt; see the notes after the results.", "structure": {"cell": {"a": 5.916}, "sites": [["Ta", "4a", 0, 0, 0], ["Co", "4c", 0.25, 0.25, 0.25], ["Ni", "4d", 0.75, 0.75, 0.75], ["Zn", "4b", 0.5, 0.5, 0.5]], "relaxed_in": "r²SCAN", "starting_structure": "a calculated one from the Alexandria database"}, "values": {"plasma_frequency_eV": 3.22, "rms_fermi_velocity_1e5_m_per_s": 5.09, "resistivity_times_mean_free_path_1e-16_ohm_m2": 25.8, "spin_polarisation_of_current_percent": 98}, "ground_state": {"method": "r²SCAN", "program": "dft", "energy_above_hull_meV_per_atom": 11, "magnetic_order": "ferromagnetic"}, "notes_on_the_results": {"notes": ["The mean plasma frequency is 3.20 eV for the majority spin and 0.35 eV for the minority spin, which add in squares. In these sums the two spins have 0.17 and 0.03 states per eV and atom, with root-mean-square velocities of 5.50 and 1.40 × 10⁵ m/s. With one relaxation time, the current's spin polarisation is 98%, in favour of the majority spin.", "The remaining notes are on the crystal's structure and ground state.", "The crystal's relaxation moved far from the starting structure.", "The crystal's relaxation began in space group I-4m2 with 4 atoms in the primitive cell, and ended within 0.03 Å of the higher symmetry of space group F-43m."]}, "run_times": {"this_property": ["r²SCAN single point with band energies, 3 runs (4 atoms, 16×16×16 k-mesh, spin-polarised): from 22 s (bands at 56 k-points) to 35 s (bands at 320 k-points) on 4 vCPUs (AMD EPYC), summing to 86 s.", "BoltzTraP2, band interpolation and Boltzmann transport, 2 runs (4 atoms, 8 bands): 9 s (145 irreducible k-points) and 10 s (56 irreducible k-points) on 4 vCPUs (AMD EPYC).", "Together these used 7.0 vCPU-minutes."]}}